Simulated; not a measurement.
{"formula": "Na3Cr2P3S12", "space_group": "P2_1/c", "property": "altermagnetism and spin splitting", "method": {"name": "r²SCAN", "program": "dft", "known_error": "Its classing of a given order agreed with a second analysis for all 137 antiferromagnets in our tests, so it is as sure as the calculated order and structure."}, "notes": ["In the calculated order, spins are parallel out to 3.60 Å, and opposed in all of the Cr1–Cr2 pairs at 6.10 Å and in none of the Cr2–Cr2 pairs at 6.52 Å. An element's sites are numbered as they come in the structure. The real crystal's pattern can be another.", "The remaining notes are on the crystal's structure and ground state.", "r²SCAN can choose the wrong magnetic order, or give one to a crystal that really has none."], "caution": "Some of these results are doubtful; see the notes after them.", "values": {"is_altermagnet": false, "largest_spin_moment_within_a_sphere_μB": 2.72, "best_other_order_less_best_altermagnet_meV_per_magnetic_atom": -0.3}, "structure": {"cell": {"a": 9.797, "b": 11.287, "c": 19.361, "beta": 116.14}, "sites": [["Na", "4e", 0.2008, 0.0779, 0.1553], ["Na", "4e", 0.205, 0.0875, 0.4509], ["Na", "4e", 0.2955, 0.1174, 0.7969], ["Cr", "4e", 0.2866, 0.7317, 0.2111], ["Cr", "4e", 0.3, 0.7237, 0.4001], ["P", "4e", 0.0277, 0.6379, 0.2484], ["P", "4e", 0.2859, 0.7421, 0.5545], ["P", "4e", 0.4367, 0.1845, 0.6364], ["S", "4e", 0.1115, 0.564, 0.1782], ["S", "4e", 0.1224, 0.5575, 0.3544], ["S", "4e", 0.132, 0.6947, 0.7732], ["S", "4e", 0.1457, 0.6605, 0.5936], ["S", "4e", 0.16, 0.6704, 0.9538], ["S", "4e", 0.1995, 0.1436, 0.3004], ["S", "4e", 0.2122, 0.1943, 0.5907], ["S", "4e", 0.4094, 0.6449, 0.1414], ["S", "4e", 0.4156, 0.6293, 0.5255], ["S", "4e", 0.4563, 0.648, 0.3379], ["S", "4e", 0.4648, 0.6071, 0.7562], ["S", "4e", 0.4794, 0.6154, 0.9343]], "relaxed_in": "r²SCAN", "starting_structure": "a measured one from the Crystallography Open Database"}, "ground_state": {"method": "r²SCAN", "program": "dft", "energy_above_hull_meV_per_atom": 0, "magnetic_order": "antiferromagnetic"}, "notes_on_the_results": {"notes": ["It isn't an altermagnet, since a translation takes one spin's atoms to the other's, which makes the two spins' bands the same at every k-point. Of the orders that were searched, the best altermagnet lies within 0.5 meV per Cr of it, which is too close to rank. That compares the best order of each sort on the structure and k-points of the search's rougher runs, and so leaves out what each gains by relaxing. The two oppose about the same shares of the near pairs of spins, so a list of orders by those shares may show them as one.", "The remaining notes are on the crystal's structure and ground state.", "Without a U, the gap in r²SCAN of a compound with moments on an open d shell can be several times too narrow."]}}